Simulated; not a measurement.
{"film": "NiSi", "face": "NiSi(111)", "precursor": "Ni(EtCp)2", "co_reactants": ["Si2Cl6", "H2"], "abbreviations": {"EtCpH": "1-ethylcyclopentadiene, C7H10", "EtCp": "ethylcyclopentadienyl, C7H9"}, "about": "A calculated cycle of thermal atomic layer deposition (ALD), in growth on one face of the film itself, so it says nothing of nucleation on another material. Its values are calculated, and use a measurement only where they say so. The precursor and the process may never have been tried, and volatility wasn't calculated. * marks an adsorbed species, (g) a gas and (s) a solid. Formulas show which atoms are joined, and no multiple bonds.", "caveat": "In rev-vdW-DF2's tests of this slab with Cl, CO and an adatom, a finer k-mesh than the energies' moved an energy of adsorption by up to 0.01 eV (0.8%), a wider cell (where the site was the same) by 0.009 eV (0.7%), and more held layers by 0.03 eV (2.3%), where the percentages are of those energies' mean size.", "series": ["Thermal ALD on NiSi(111) with Si2Cl6 and then H2, in which the metal's precursor changes", "Thermal ALD on NiSi(111) from Ni(EtCp)2, in which the co-reactant changes", "Thermal ALD from Ni(EtCp)2 and Si2Cl6 and then H2, in which the film or its face changes"], "conditions": "Ni(EtCp)2 at 10 Pa for 2 s, then Si2Cl6 at 100 Pa for 10 s, then H2 at 100 Pa for 10 s, each followed by 5 s in vacuum.", "method": {"slab": "The slab was cut from the crystal at rev-vdW-DF2's lattice (a = 5.156, b = 3.364, c = 5.600 Å), and is 8.2 Å thick, with its lowest 57% of atoms held and Ni and Si outermost. In rev-vdW-DF2 it had the lowest surface energy, by only 1 to 3%, of 39 endings of 9 low-index faces that aren't polar, each in its smallest cell, at chemical potentials midway between those of the film's equilibria with its two neighbouring solids.", "dft": "Plane-wave PAW DFT in our DFT code. Each adsorbed fragment and each step was calculated alone on a slab about 11 to 14 Å wide. Learned potentials proposed poses and paths, and rev-vdW-DF2 gave the structures and the adsorbates' harmonic vibrations. r²SCAN+rVV10, optB88-vdW and RPBE are single points on those. optB88-vdW is close kin to rev-vdW-DF2, so their agreement shows little. RPBE has no dispersion, and can leave a molecule unbound on those structures, which acts as a false barrier to its landing, so its kinetics means little for bulky precursors.", "network": "The steps were listed by rule: the loss of each ligand, the scissions of small fragments, chosen transfers of H and of ligands, and the ways to volatile products. A step outside that list may be faster. A metal complex or silane that any of our cycles doses is taken only in the pose in which it lands, even where a step makes it on the face. Some have a form that is lower by 0.2 to about 2 eV, so such a step can be far too slow. A larger ligand breaks down only by the one or two routes that a rough search with the learned potential PET-MAD found easiest, and takes H in one order. That choice matters: for one Ru precursor, adding other cycles' carbon fragments cut the growth 7 to 600 times, and the precursor's own deposition thousands of times.", "rates": "Harmonic transition-state theory, on the adsorbates' own modes less a saddle's lowest, with those under 50 cm⁻¹ raised to that, and ideal gases with their full entropy. There's no tunnelling, and equivalent paths count once. Diffusion and a molecule's landing in its adsorbed state are assumed to have no barrier. An atom joins or leaves a solid, with no barrier, as a bare adatom. On a flat face a lone one usually lies well above the solid, so the last ligand may leave more easily at a real step or island. A metal atom can also do so with one of the face's O, as at a kink, and in a further run with one halogen. Either can give etching, which may or may not be real. Where DFT's layers of a compound film's own elements, or of Al or Zn, gather into islands, atoms also pass straight between those and the solids, which can speed etching as well as growth, though a step's values are a lone adatom's. Other atoms first have to leave theirs.", "simulation": "Our own mean-field rate equations, with 15 sites a nm² and nothing fitted to measurements, ran from the clean face for up to 100 cycles. Residues can go on building up for thousands, so even a growth that isn't marked as still changing may later fall, or stop. By-products never return, one with a metal, Si or B but no C or H leaves no faster than its vapour pressure in that functional allows (where it isn't also a reactant, and the calculated solids and 100 Pa of O2 can make it up; RPBE's is often many powers of ten above the others', and can give false etching), and the face keeps its structure. In a cycle, residues stay on top and block the face, and a solid that their chemical potentials favour is only noted. The precursor was also run by itself, on the steps that all its cycles on this face share, and once more with its metal's carbides, nitrides, oxides and phosphides free to grow and one atomic layer of the film within reach. Any carbon of its own can also become graphite, with no barrier, in a third such run, and in no other. In those three its own O, and its N except on a nitride, are crowded as its other fragments are. No other solid has a surface of its own, so the model can miss the growth of an oxide that ends a real window. The cycles ended sooner only where they repeated exactly, or were very slow to integrate. Any others are marked as still changing if their deposit varied by over 5% plus 0.005 atoms a nm² in the last 30, unless they swing. A swing's mean can depend on the time steps. The metal and each calculated compound of the film's two elements can grow, with no barrier to nucleation or to mixing, though a bare metal atom reaches a compound only through its pure solid, and one atomic layer of the earlier film can react in each cycle, or in the whole of a reactant's run by itself. Many windows rest on that depth. Si or B that nothing takes up stays adsorbed, so its dose limits itself by assumption. Bare foreign adatoms that are under 1e-20 a site name no solid, unless the face also holds islands of them, or bare carbon chains.", "crowding": "A fragment's binding weakens as in DFT's layers of it, or of one with the same two or more atoms other than H, and steeply beyond the densest, which a small cell can make too sharp for a large ligand. Any other, and NH3, is raised by the layer's spreading pressure times its van der Waals footprint, and if it's volatile by at most its binding. Any attraction in DFT's layers is left out, unless single atoms gather into islands. A gas with a calculated vapour pressure counts as volatile above 1e-4 Pa, a sharp switch that can itself start or stop the growth. Only this cycle's own layers lend their curves, so another cycle on this face may crowd the same fragment differently. A molecule that may lie on top of the layer takes almost no room, so one that evaporates slowly can pile up past a layer. A metal complex's saddle is raised as its reactants are, and any other by the mean of its two sides. There are no hydrogen bonds between unlike species, so NH3 and H2O are hindered too much. In 5678 of our rev-vdW-DF2 calculations of a fragment or a saddle in a layer of another, made after this rule was chosen, the mean rise was 0.52 eV, and 0.80 eV by this rule, whose mean error was 0.50 eV (77% of the rises' mean size). 40% of those layers were of O, CO, Cl or F, and 75% on pure metals. A full layer can jam, since a step's products need their whole size in it, which can give a false lack of growth. Growth can be very sensitive to those sizes: making one residue 7% smaller cut one cycle's a hundredfold, and giving fragments that differ only in H their own sizes, in place of one, moved some onsets by over 200 K, in several functionals alike. The model also assumes that H crowds only H, that bare metal atoms crowd only each other, that a co-reactant's own O, N, halogen, Si, B, Al or Zn species crowd only each other (but for O beside a halide or oxide precursor), and that all the rest crowd each other. In DFT's layers those groups do crowd each other. The assumption stands in for a real layer's defects and for reactions on top of it, so the groups' amounts can add up to more than a real face holds. One further run has a single group. Where a layer was calculated in two cells, and its lone fragment binds more strongly in the wider one than in the narrower, that gain is left out, as is any smaller repulsion."}, "checks_against_measurements": ["This model missed our pass mark against published processes (70% of each outcome right, and temperatures within 50 K, better than guessing their median and 75% in order). So did an earlier version, whose cases guided its changes. It ran at its own doses, on flat faces, and is fitted to no case, but wasn't built blind to any. Growth counted, self-limited or not, at any temperature that the paper tried, unless one foreign solid stayed favoured. The figures are rev-vdW-DF2's. Its new cases are too few for a pass. Of 6 processes that grew the metal, it grew it in 3, but all of those are just old cases with one more dose. In 6 that grew an oxide or a nitride, it grew no metal, but nothing else either. For 7 precursors, its temperatures of decomposition were a mean 219 K from the published ones (42% of the absolute temperature; +162 K with its sign), or 120 K (23%; +40 K) if their carbon can become graphite, against 85 K for guessing their median. Many of the published ones are only upper bounds, and one is disputed. On the old cases, which are no test of the changes, it grew the metal in 19 of the 24 that did (RPBE in 4, and rev-vdW-DF2 in 2 if every adsorbate crowds every other), and wrongly in 3 of the 11 that didn't. It was off by 78 K (16%; +58 K) in 18 lowest reported temperatures of growth, against 47 K for guessing, and by 267 K (50%; +255 K) in 8 of decomposition, or 126 K (24%; +37 K) with graphite, against 86 K. Temperatures outside 50 to 650 °C count as those ends, and without graphite 9 of the 15 precursors didn't decompose below 650 °C. Most of the processes that grew the metal burn the ligands of Ru, Rh or Ir, and none confirms the model's growth from a chloride, or of a silicide or an aluminide.", "Against the tabulated enthalpies of 26 whole reactions of 12 precursors (halides, carbonyls and RuO₄), for each molecule of precursor, the mean absolute error was 1.57 eV (47% of the mean size) in rev-vdW-DF2, 1.59 (47%) in r²SCAN+rVV10, 1.94 (57%) in optB88-vdW and 1.76 (52%) in RPBE. Every one was too far uphill in every method, so the methods' spread doesn't show this error. VASP repeated three of them in all but RPBE, and was a further 0.05 to 0.36 eV uphill (2% to 13% of the error). In rev-vdW-DF2, 93 differences between them of over 0.3 eV (5.1 on average) were 15% off, and 95% had the right sign. So rev-vdW-DF2 missed our pass mark (0.5 eV and 15%). For 3 that burn two precursors' ligands, the mean absolute error was 5.53 eV (8.9% of the mean size) in rev-vdW-DF2, 4.46 (7.1%) in r²SCAN+rVV10, 5.67 (9.1%) in optB88-vdW and 4.88 (7.8%) in RPBE. So rev-vdW-DF2 missed our pass mark (the same).", "Against 15 barriers of small molecules on Ru, Rh, Ir and NiAl, derived from measurements (three are those of functionals that match molecular beams, one of them RPBE), the mean absolute error was 0.41 eV (46% of the mean size) in rev-vdW-DF2, 0.50 (55%) in r²SCAN+rVV10, 0.35 (39%) in optB88-vdW and 0.16 (18%) in RPBE. On average rev-vdW-DF2 put the 7 from the gas 0.56 eV (77%) too low, the 5 splittings on the surface 0.29 eV (31%) too low and the 3 recombinations 0.28 eV (22%) too high. In rev-vdW-DF2, 29 differences between them of over 0.2 eV (0.87 on average) were 58% off, and 86% had the right sign. So rev-vdW-DF2 missed our pass mark (0.2 eV and 25%, with differences under 50% off and 85% right in sign). RPBE met it. Trends between faces are barely tested. No measured case had a halogen, a precursor or a large ligand, or was on Mo or a silicide.", "Against 9 binding energies of H, O and small molecules on Ru, Rh and Ir, derived from measurements, the mean absolute error was 0.33 eV (29% of the mean size) in rev-vdW-DF2, 0.49 (43%) in r²SCAN+rVV10, 0.33 (29%) in optB88-vdW and 0.29 (25%) in RPBE. In rev-vdW-DF2, all of them were too strong. RPBE's error is mostly that of NH₃ and two alkanes, which it binds too weakly or not at all. In rev-vdW-DF2, 7 differences between them of over 0.2 eV (0.61 on average) were 25% off, and 100% had the right sign. So rev-vdW-DF2 missed our pass mark (0.2 eV and 25%, with differences under 50% off and 85% right in sign). Trends between faces are barely tested. No measured case had a halogen, a precursor or a large ligand, or was on Mo or a compound."], "this_network": {"fragments": 88, "steps": {"with a saddle": 111, "with no saddle on their lowest proposed path": 2, "with an estimated top": 4, "dropped, since a fragment of theirs falls apart by itself": 1}, "layers": 13}, "how_steps_are_given": "Each functional's list is the reaction energy and the barrier (electronic, in eV), and log10 of the rate constant per second at 200, 300 and 400 °C. All are for the bare face, and count from reactants that lie apart, so crowding changes them. A rate is the constant times each reactant's coverage, and a landing's is for one site at its dose's pressure. The bonds and the prefactor are rev-vdW-DF2's, and the prefactor goes with the electronic barrier at 300 °C. The lists of fastest steps rank only scissions, chosen transfers and desorption, and not additions or most other reverse steps, which may be faster.", "cycle": {"simulation": "rev-vdW-DF2's at 325 °C", "outcome": "unlimited growth, off the film's composition, with solid C favoured", "its last cycle's balance for each Ni atom, to two figures, without traces but with side reactions, which an endless supply of gas can make huge": "0.021 Ni3Si(s) + Ni(EtCp)2(g) → Ni(s) + 2 cyclo[C(CHCH3)CHCHCHCH](g) + H2(g)", "route": "One closed route along that cycle's net flows, for one unit of Ni. Others run beside it, so its net reaction needn't be the balance. On balance this route takes up no Si2Cl6 and H2.", "net": {"reaction": "Ni(EtCp)2(g) → Ni(s) + 2 cyclo[C(CHCH3)CHCHCHCH](g) + H2(g)", "electronic energy, and free energy at 200, 300 and 400 °C with each gas at 1 bar, in eV": {"rev-vdW-DF2": [1.43, -0.26, -0.55, -0.84], "r²SCAN+rVV10": [2.06, 0.37, 0.08, -0.21], "optB88-vdW": [1.38, -0.32, -0.61, -0.9], "RPBE": [1.06, -0.63, -0.93, -1.22]}, "agreement": "The functionals disagree on the sign at 300 °C, where they differ by up to 1.01 eV, or 186% of its mean size.", "by_other_methods": {"about": "Enthalpy at 298 K, partly from measurement. The gases and the solid's free atoms are in each method, in Gaussians, with rev-vdW-DF2's vibrations. The atoms condense by their elements' measured enthalpies of sublimation (CRC Handbook, 2000), and a compound forms from its elements in rev-vdW-DF2. It has no spin–orbit coupling, whose lowering of a heavy atom would put deposition further downhill. No rate or simulation uses it. Against the tabulated enthalpies of 12 reductions of gaseous halides and oxides by H₂, the mean absolute error was 0.46 eV (20% of the mean size) in ωB97M-V, 0.55 (23%) in ωB97M(2) and 0.35 (15%) in CCSD(T). So ωB97M-V missed our pass mark (0.5 eV and 15%). On the 26 reactions by which the slabs' methods were checked, the mean absolute error was 0.72 eV (21% of the mean size) in ωB97M-V, 0.85 (25%) in ωB97M(2) and 0.32 (9.4%) in CCSD(T). On the 3 that burn ligands, the mean absolute error was 1.68 eV (2.7% of the mean size) in ωB97M-V, 1.68 (2.7%) in ωB97M(2) and 0.32 (2.1%) in CCSD(T) (on the 1 that gave a value). No scored case had Rh or Ir. The double hybrid ωB97M(2) can break down on Ni and Co complexes: it gives 4.0 eV for Ni(CO)4 → Ni + 4 CO, over twice CCSD(T)'s 1.9. No scored case had Co.", "enthalpy_at_25_°C_eV": {"ωB97M-V": 1.56, "ωB97M(2)": 2.49}}}, "doses": [{"dose": "Ni(EtCp)2", "sum": "Ni(EtCp)2(g) → Ni(s) + 2 cyclo[C(CHCH3)CHCHCHCH](g) + H2(g)", "steps": [{"step": "Ni(EtCp)2(g) → Ni(EtCp)2*", "rev-vdW-DF2": [-2.15, 0.0, 3.7, 3.7, 3.6], "r²SCAN+rVV10": [-2.03, 0.0, 3.7, 3.7, 3.6], "optB88-vdW": [-2.21, 0.0, 3.7, 3.7, 3.6], "RPBE": [-0.59, 0.0, 1.8, 0.9, 0.3]}, {"step": "Ni(EtCp)2* → Ni(cyclo[C(CHCH3)CHCHCHCH])(EtCp)* + H*", "rev-vdW-DF2": [-1.63, 0.95, 4.9, 6.5, 7.6], "r²SCAN+rVV10": [-1.93, 1.0, 4.3, 6.0, 7.2], "optB88-vdW": [-1.55, 0.94, 4.9, 6.5, 7.6], "RPBE": [-0.31, 0.81, 6.3, 7.6, 8.5], "bonds_at_the_saddle": "C–H 1.68 Å", "log10_prefactor": 14.8}, {"step": "Ni(cyclo[C(CHCH3)CHCHCHCH])(EtCp)* → Ni(EtCp)* + cyclo[C(CHCH3)CHCHCHCH]*", "rev-vdW-DF2": [-1.09, 8.9, 9.8, 10.5], "r²SCAN+rVV10": [-1.11, 0.67, 7.1, 8.4, 9.3], "optB88-vdW": [-1.11, 0.32, 10.8, 11.5, 11.9], "RPBE": [-1.63, 0.0, 13.0, 13.1, 13.1], "bonds_at_the_saddle": "Ni–C 2.87 Å", "log10_prefactor": 14.3}, {"step": "Ni(EtCp)* → Ni(cyclo[C(CHCH3)CHCHCHCH])* + H*", "rev-vdW-DF2": [-0.65, 6.5, 7.6, 8.4], "r²SCAN+rVV10": [-0.82, 0.72, 6.5, 7.6, 8.4], "optB88-vdW": [-0.63, 0.7, 6.6, 7.7, 8.5], "RPBE": [-0.5, 0.73, 6.4, 7.5, 8.3], "bonds_at_the_saddle": "C–H 1.80 Å", "log10_prefactor": 13.9}, {"step": "Ni(cyclo[C(CHCH3)CHCHCHCH])* → Ni* + cyclo[C(CHCH3)CHCHCHCH]*", "rev-vdW-DF2": [0.47, 1.0, 1.8, 3.7, 5.0], "r²SCAN+rVV10": [0.54, 1.02, 1.7, 3.5, 4.9], "optB88-vdW": [0.46, 0.99, 2.0, 3.8, 5.1], "RPBE": [0.53, 1.18, 0.0, 2.1, 3.7], "bonds_at_the_saddle": "Ni–C 2.14 Å", "log10_prefactor": 12.5}, {"step": "cyclo[C(CHCH3)CHCHCHCH]* → cyclo[C(CHCH3)CHCHCHCH](g)", "times": "2", "rev-vdW-DF2": [2.38, 2.38, -5.8, -1.5, 1.5], "r²SCAN+rVV10": [2.71, 2.71, -9.3, -4.4, -1.0], "optB88-vdW": [2.36, 2.36, -5.5, -1.3, 1.7], "RPBE": [0.95, 0.95, 9.5, 11.1, 12.2], "log10_prefactor": 19.5}, {"step": "2 H* → H2*", "rev-vdW-DF2": [1.15, 1.33, -0.4, 2.0, 3.7], "r²SCAN+rVV10": [1.43, 1.52, -2.3, 0.4, 2.3], "optB88-vdW": [1.15, 1.39, -1.0, 1.5, 3.2], "RPBE": [1.08, 1.35, -0.6, 1.8, 3.5], "bonds_at_the_saddle": "H–H 0.88 Å", "log10_prefactor": 13.7}, {"step": "H2* → H2(g)", "rev-vdW-DF2": [0.07, 0.07, 10.9, 10.9, 10.8], "r²SCAN+rVV10": [0.06, 0.06, 11.0, 11.0, 10.9], "optB88-vdW": [0.08, 0.08, 10.7, 10.7, 10.7], "RPBE": [-0.02, 0.0, 11.8, 11.6, 11.4], "log10_prefactor": 11.5}, {"step": "Ni* → Ni(s)", "reaction_energy_eV": {"optB88-vdW": 0.49, "RPBE": 0.59}}]}]}, "competing_reactions": {"fastest_steps_of_each_reactant_and_ligand": {"Ni(EtCp)2*": [{"step": "Ni(EtCp)2* → Ni(cyclo[C(CHCH3)CHCHCHCH])(EtCp)* + H*", "values": "as above"}, {"step": "Ni(EtCp)2* → Ni(EtCp)* + (EtCp)*", "note": "Its top isn't a converged saddle, but is held where a learned potential's was.", "rev-vdW-DF2": [-2.84, 4.9, 6.2, 7.1], "r²SCAN+rVV10": [-3.13, 0.49, 7.8, 8.5, 9.1], "optB88-vdW": [-2.74, 0.78, 4.8, 6.1, 7.0], "RPBE": [-2.06, 1.32, -1.0, 1.3, 2.9], "log10_prefactor": 12.9}, {"step": "Ni(EtCp)2* → Ni(EtCp)2(g)", "rev-vdW-DF2": [2.15, 2.15, -1.7, 2.1, 4.8], "r²SCAN+rVV10": [2.03, 2.03, -0.4, 3.2, 5.7], "optB88-vdW": [2.21, 2.21, -2.4, 1.6, 4.3], "RPBE": [0.59, 0.59, 13.0, 13.1, 13.1], "log10_prefactor": 21.0}], "Si2Cl6*": [{"step": "Si2Cl6* → Si2Cl6(g)", "rev-vdW-DF2": [0.54, 0.54, 11.8, 12.6, 13.1], "r²SCAN+rVV10": [0.58, 0.58, 11.5, 12.3, 12.9], "optB88-vdW": [10.1, 11.2, 11.9], "RPBE": [-0.39, 0.0, 13.0, 13.1, 13.1], "log10_prefactor": 17.4}, {"step": "Si2Cl6* → SiCl2SiCl3* + Cl*", "rev-vdW-DF2": [-1.6, 0.41, 8.0, 8.8, 9.3], "r²SCAN+rVV10": [-1.75, 0.53, 6.8, 7.8, 8.5], "optB88-vdW": [-1.59, 0.45, 7.7, 8.5, 9.1], "RPBE": [-1.28, 0.88, 3.1, 4.7, 5.9], "bonds_at_the_saddle": "Cl–Si 2.18 Å", "log10_prefactor": 12.4}, {"step": "Si2Cl6* → 2 SiCl3*", "note": "Its top isn't a converged saddle, but is held where a learned potential's was.", "rev-vdW-DF2": [-1.79, 4.9, 6.2, 7.1], "r²SCAN+rVV10": [-1.95, 0.75, 4.4, 5.8, 6.8], "optB88-vdW": [-1.75, 4.3, 5.8, 6.8], "RPBE": [-1.47, 1.16, 0.2, 2.3, 3.8], "log10_prefactor": 12.5}], "H2*": [{"step": "H2* → H2(g)", "values": "as above"}, {"step": "H2* → 2 H*", "rev-vdW-DF2": [-1.15, 0.18, 7.8, 8.0, 8.2], "r²SCAN+rVV10": [-1.43, 0.09, 8.8, 8.9, 8.9], "optB88-vdW": [-1.15, 0.25, 7.1, 7.5, 7.7], "RPBE": [-1.08, 0.28, 6.8, 7.2, 7.5], "bonds_at_the_saddle": "H–H 0.88 Å", "log10_prefactor": 9.6}], "(EtCp)*": [{"step": "(EtCp)* → cyclo[C(CHCH3)CHCHCHCH]* + H*", "rev-vdW-DF2": [0.12, 1.3, 1.0, 3.1, 4.7], "r²SCAN+rVV10": [0.09, 1.44, -0.4, 1.9, 3.6], "optB88-vdW": [0.08, 1.36, 0.4, 2.7, 4.2], "RPBE": [0.12, 1.44, -0.4, 2.0, 3.7], "bonds_at_the_saddle": "C–H 2.04 Å", "log10_prefactor": 14.6}]}, "the_precursor_alone": {"about": "One dose and purge of the precursor on the clean face at 400 °C, in rev-vdW-DF2's simulation.", "gases_given_off_less_taken_up_per_nm2": {"cyclo[C(CHCH3)CHCHCHCH](g)": 47, "H2(g)": 24, "Ni(EtCp)2(g)": -24, "EtCpH(g)": 0.0059}, "left_on_each_nm2": {"Ni*": 7.6, "Ni(cyclo[C(CHCH3)CHCHCHCH])*": 2.3}, "one_of_its_routes": "Ni(EtCp)2(g) → Ni* + 2 cyclo[C(CHCH3)CHCHCHCH](g) + H2(g)", "steps": [{"step": "Ni(EtCp)2(g) → Ni(EtCp)2*", "values": "as above"}, {"step": "Ni(EtCp)2* → Ni(cyclo[C(CHCH3)CHCHCHCH])(EtCp)* + H*", "values": "as above"}, {"step": "Ni(cyclo[C(CHCH3)CHCHCHCH])(EtCp)* → Ni(EtCp)* + cyclo[C(CHCH3)CHCHCHCH]*", "values": "as above"}, {"step": "Ni(EtCp)* → Ni(cyclo[C(CHCH3)CHCHCHCH])* + H*", "values": "as above"}, {"step": "Ni(cyclo[C(CHCH3)CHCHCHCH])* → Ni* + cyclo[C(CHCH3)CHCHCHCH]*", "values": "as above"}, {"step": "cyclo[C(CHCH3)CHCHCHCH]* → cyclo[C(CHCH3)CHCHCHCH](g)", "times": "2", "values": "as above"}, {"step": "2 H* → H2*", "values": "as above"}, {"step": "H2* → H2(g)", "values": "as above"}]}, "by_thermodynamics": {"about": "Each reactant's most favourable overall reaction by itself or with the film, whatever its rate, among the calculated solids and this network's gases, by rev-vdW-DF2's free energy at 300 °C.", "Ni(EtCp)2": {"reaction": "29 NiSi(s) + Ni(EtCp)2(g) → 15 Ni2Si(s) + 14 SiC(s) + 9 H2(g)", "electronic energy, and free energy at 200, 300 and 400 °C with each gas at 1 bar, in eV": {"rev-vdW-DF2": [-4.05, -9.72, -10.52, -11.3], "r²SCAN+rVV10": [-5.34, -11.01, -11.81, -12.59], "optB88-vdW": [-5.09, -10.76, -11.56, -12.34], "RPBE": [-0.19, -5.87, -6.67, -7.44]}, "agreement": "The functionals agree on the sign at 300 °C, where they differ by up to 5.14 eV, or 51% of its mean size."}, "Si2Cl6": {"reaction": "1/2 NiSi(s) + Si2Cl6(g) → 1/2 NiSi2(s) + 3/2 SiCl4(g)", "electronic energy, and free energy at 200, 300 and 400 °C with each gas at 1 bar, in eV": {"rev-vdW-DF2": [-0.1, -0.37, -0.42, -0.46], "r²SCAN+rVV10": [-0.21, -0.48, -0.53, -0.57], "optB88-vdW": [-0.01, -0.28, -0.33, -0.38], "RPBE": [-0.12, -0.39, -0.44, -0.49]}, "agreement": "The functionals agree on the sign at 300 °C, where they differ by up to 0.20 eV, or 47% of its mean size."}, "H2": "none"}, "decomposition_in_the_gas": {"method": "Single points in Gaussian bases in our DFT code, on PBE0-D3(BJ) structures, for the single steps that a search with the learned potential OrbMol-v2 found likeliest. Saddles have transition-state theory's rates, and bonds that break without one a ceiling, from rejoining at every collision. The rates are for 10 Pa of the vapour in 100 Pa of N2, and are forward ones alone, so less is lost where the products rejoin. Surfaces, chains and routes of several steps aren't counted, and can be far faster. Against 5 measured rates of silanes' and aluminium alkyls' eliminations at high pressure, the rates were off by a mean factor of 18.1 in ωB97M-V, 19.8 in PBE0-D3(BJ) and 86.0 in r²SCAN-D4. As free-energy barriers, in ωB97M-V, 8 differences between them of over 0.2 eV (0.68 on average) were 29% off, and 100% had the right sign. So ωB97M-V missed our pass mark (tenfold, with differences under 50% off and 85% right in sign). No transition metal's rate was checked, nor the slowing at low pressure. These rates aren't in the simulation.", "Ni(EtCp)2": {"fastest_at_400_°C": "Ni(EtCp)2 → NiH(EtCp) + cyclo[C(CHCH3)CHCHCHCH]", "log10 of a ceiling on the calculated channels' forward rate per second at 200, 300 and 400 °C": {"ωB97M-V": [-12.8, -8.1, -4.6], "PBE0-D3(BJ)": [-11.4, -7.0, -3.7], "r²SCAN-D4": [-8.5, -4.0, -0.8], "ωB97M(2)": [-11.2, -6.0, -2.4]}}, "Si2Cl6": {"fastest_at_400_°C": "Si2Cl6 → SiCl4 + SiCl2", "log10 of the calculated channels' forward rate per second at 200, 300 and 400 °C": {"ωB97M-V": [-7.2, -3.5, -1.0], "PBE0-D3(BJ)": [-7.7, -3.9, -1.3], "r²SCAN-D4": [-7.7, -4.0, -1.3], "ωB97M(2)": [-8.3, -4.4, -1.7], "CCSD(T)": [-8.8, -4.8, -2.1]}}, "H2": {"fastest_at_400_°C": "H2 → 2 H", "log10 of a ceiling on the calculated channels' forward rate per second at 200, 300 and 400 °C": {"ωB97M-V": [-39.8, -31.6, -25.8], "PBE0-D3(BJ)": [-38.0, -30.1, -24.5], "r²SCAN-D4": [-39.4, -31.3, -25.6], "ωB97M(2)": [-39.8, -31.6, -25.8], "CCSD(T)": [-40.2, -31.9, -26.1]}}}}, "simulated_growth": {"about": "Simulated every 25 °C. Growth is the metal's atoms a nm² in the last cycle, and counts from 0.15. It's unlimited, as in chemical vapour deposition, if it's over 30 or if a dose of the precursor by itself still deposits over a quarter as much after 200 to 1,900 s of it, on the shared steps, which lack any traps or routes that this cycle's add. That deposit may then still be changing, by tenfold or more. What one reactant deposits otherwise is named at about that share, and etching is a net loss of the metal. Such rates assume an endless supply of gas. Self-limited growth needn't be saturated, since the cycle may clear the residues that stop a reactant by itself. A window is where growth is self-limited, the metal's share of the deposit is within 9 at.% of the film's, the precursor doesn't go on depositing with its residues, and no foreign solid is named. One is named only if it's favoured at the end of every dose (in unlimited growth, of the precursor's), among the elements and the incomplete set of compounds, nearly all binary, that were calculated. The face also has to hold over one atom a nm² of each of its foreign elements, even if only in whole ligands, so a solid may be favoured within a window too. Of several, the one that gains most for each of its atoms is named, though another may be more stable. Wherever growth passed those tests as self-limited, up to five cycles were also run with the precursor's dose 100 times as long, and likewise with that of any co-reactant with Al or Zn. The precursor's part of a deposit is its metal, and that co-reactant's is all the rest. Unless that part was then under 4.5 atoms a nm², or under 7.5 times the usual growth, whole runs followed with the dose 10 and 100 times as long, and one that swings gives its mean. A rise from one length to the next is steep if each usual dose's length adds over 0.15 atoms a nm², and over a quarter of the usual growth. Growth doesn't count as self-limited where that part passes 45 atoms a nm² (80 for the precursor on a metal, with a co-reactant of Si or B, or with one of Al or Zn where the precursor alone deposits under 0.15) with or after a steep rise, even if it then levels off. Where the hundredfold dose gave under 45, but over 13.5 and over 22.5 times the usual growth, a dose 1,000 times as long was run too, which counts only if its own rise is steep. All those runs start from the clean face, which a longer dose can poison sooner, so a rise can be missed. The amounts are given up to 400 °C, and not for the further runs. All four functionals put every checked deposition from a halide, a carbonyl or RuO4 too far uphill, by about half of its enthalpy's mean size, so a lack of growth, or etching, may be false even where they agree.", "doubt": "Any metal from the precursor by itself grows at this compound face's rates, though it would soon cover the face, so such growth may be false. The precursor's carbon has no sink in the model's main runs, so any that stays shuts the face, and limits the growth by assumption. A lack of deposition by the precursor alone, or a window's upper end, is therefore no sign that it's stable. In the other limit, if its carbon can also become graphite with no barrier, which may be too easy, the precursor alone first goes on depositing at 325 °C in rev-vdW-DF2. Only bare C atoms and chains become graphite, so any other fragments can jam the face, and delay that by over 100 K.", "rev-vdW-DF2": {"outcomes": {"50 to 175 °C": "no growth of NiSi", "200 °C": "no growth of NiSi, with solid C favoured", "225 to 250 °C": "no growth of NiSi", "275 to 300 °C": "no growth of NiSi, with solid C favoured", "325 to 550 °C": "unlimited growth, off the film's composition, with solid C favoured", "575 to 650 °C": "unlimited growth, off the film's composition, with solid C favoured; the precursor by itself deposits more if its residues can form Ni3C (which is unstable to its elements at 300 °C, and so stands for an impure film)"}, "°C": [100, 150, 200, 250, 300, 350, 400], "Ni in a cycle": [0.025, 0.033, 0.014, 0.011, 0.076, 0.55, 3.1], "Si in a cycle": [0.0091, 0.015, 0, 0, 0, 0, 0], "Ni from the precursor alone, with no sink for its carbon": [0.018, 0.018, 0.013, 0, 0.075, 0.55, 3.0], "Ni from the precursor alone, if its residues can form solids, and its carbon graphite, with no barrier": [0.018, 0.018, 0.013, 0, 0.075, 0.55, 3.0], "still_changing_in_the_last_cycle": "150, 225 and 275 °C", "earlier_cycles_that_did_grow_where_the_last_doesn't,_if_ten_or_more": {"150 °C": 27, "175 °C": 28, "200 °C": 13, "275 °C": 11}, "C left in broken ligands by its first dose": [15, 16, 17, 17, 17, 17, 16], "at_300_°C_where_the_cycles_give_no_growth": {"left_on_each_nm2": {"Ni*": 7.8, "NiCl*": 4.7, "Ni(cyclo[C(CHCH3)CHCHCHCH])*": 2.4}, "most_limiting_step": "cyclo[C(CHCH3)CHCHCHCH]* → cyclo[C(CHCH3)CHCHCHCH](g), in the dose and purge of Ni(EtCp)2. Its barrier on the bare face is 2.38 eV. Made ten times faster both ways, it raises the growth a few cycles later from 0.076 to 0.26, the most of 7 tried that pile up no residue. Over the last 20 of 200 more cycles the mean growth is 0.26 with that haste, and 0.075 without."}}, "r²SCAN+rVV10": {"outcomes": {"50 to 175 °C": "no growth of NiSi", "200 °C": "no growth of NiSi, with solid SiC favoured", "225 to 400 °C": "no growth of NiSi, with solid C favoured", "425 to 475 °C": "unlimited growth, off the film's composition, with solid C favoured", "500 to 575 °C": "growth, off the film's composition, with solid C favoured; the deposit rises steeply with a longer dose of Ni(EtCp)2, to several layers", "600 °C": "growth, off the film's composition, with solid C favoured; the deposit rises steeply with a longer dose of Ni(EtCp)2, to several layers; the precursor by itself deposits more if its residues can form Ni3C (which is unstable to its elements at 300 °C, and so stands for an impure film)", "625 to 650 °C": "unlimited growth, off the film's composition, with solid C favoured; the precursor by itself deposits more if its residues can form Ni3C (which is unstable to its elements at 300 °C, and so stands for an impure film)"}, "°C": [100, 150, 200, 250, 300, 350, 400], "Ni in a cycle": [0, 0.018, 0.0067, 0.02, 0.025, 0.0066, 0.13], "Si in a cycle": [0, 0, 0, 0.0095, 0, 0, 0], "Ni from the precursor alone, with no sink for its carbon": [0, 0.013, 0.01, 0.0056, 0.027, 0.026, 0.13], "Ni from the precursor alone, if its residues can form solids, and its carbon graphite, with no barrier": [0, 0.013, 0.01, 0.0056, 0.027, 0.026, 0.13], "still_changing_in_the_last_cycle": "200, 250 to 275 and 325 to 350 °C", "earlier_cycles_that_did_grow_where_the_last_doesn't,_if_ten_or_more": {"225 °C": 12, "275 °C": 29, "300 °C": 17, "325 °C": 11, "350 °C": 19, "375 °C": 14}, "C left in broken ligands by its first dose": [17, 14, 16, 17, 17, 17, 17], "at_400_°C_where_the_cycles_give_no_growth": {"left_on_each_nm2": {"Ni*": 7.8, "NiCl*": 4.7, "Ni(cyclo[C(CHCH3)CHCHCHCH])*": 2.3, "CHCC*": 0.15}, "most_limiting_step": "cyclo[C(CHCH3)CHCHCHCH]* → cyclo[C(CHCH3)CHCHCHCH](g), in the dose and purge of Ni(EtCp)2. Its barrier on the bare face is 2.71 eV. Made ten times faster both ways, it raises the growth a few cycles later from 0.13 to 0.44, the most of 5 tried that pile up no residue. Over the last 20 of 200 more cycles the mean growth is 0.45 with that haste, and 0.13 without."}}, "optB88-vdW": {"outcomes": {"50 to 275 °C": "no growth of NiSi", "300 to 650 °C": "unlimited growth, off the film's composition, with solid C favoured"}, "°C": [100, 150, 200, 250, 300, 350, 400], "Ni in a cycle": [0.016, 0, 0, 0.025, 0.24, 1.7, 8.7], "Si in a cycle": [0, 0, 0, 0, 0, 0, 0], "Ni from the precursor alone, with no sink for its carbon": [0.023, 0.0077, 0, 0.028, 0.24, 1.7, 8.6], "Ni from the precursor alone, if its residues can form solids, and its carbon graphite, with no barrier": [0.023, 0.0077, 0, 0.028, 0.24, 1.7, 8.6], "still_changing_in_the_last_cycle": "75, 125 and 200 °C", "earlier_cycles_that_did_grow_where_the_last_doesn't,_if_ten_or_more": {"150 °C": 26, "175 °C": 10, "250 °C": 10}, "C left in broken ligands by its first dose": [16, 14, 17, 17, 17, 17, 16], "at_275_°C_where_the_cycles_give_no_growth": {"left_on_each_nm2": {"Ni*": 7.0, "NiCl*": 4.7, "Ni(cyclo[C(CHCH3)CHCHCHCH])*": 2.4, "H*": 0.17}, "most_limiting_step": "cyclo[C(CHCH3)CHCHCHCH]* → cyclo[C(CHCH3)CHCHCHCH](g), in the dose and purge of Ni(EtCp)2. Its barrier on the bare face is 2.36 eV. Made ten times faster both ways, it raises the growth a few cycles later from 0.086 to 0.29, the most of 7 tried that pile up no residue. Over the last 20 of 200 more cycles the mean growth is 0.29 with that haste, and 0.085 without."}}, "RPBE": {"outcomes": {"50 to 650 °C": "no growth of NiSi"}, "°C": [100, 150, 200, 250, 300, 350, 400], "Ni in a cycle": [0, 0, 0, 0, 0, 0, 0], "Si in a cycle": [0, 0, 0, 0, 0, 0, 0], "Ni from the precursor alone, with no sink for its carbon": [0, 0, 0, 0, 0, 0, 0], "Ni from the precursor alone, if its residues can form solids, and its carbon graphite, with no barrier": [0, 0, 0, 0, 0, 0, 0], "C left in broken ligands by its first dose": [0, 0, 0, 0, 0, 0, 0], "at_400_°C_where_the_cycles_give_no_growth": {"left_on_each_nm2": {"Si*": 2.6, "Ni*": 2.2}, "most_limiting_step": "Ni(EtCp)2* → Ni(cyclo[C(CHCH3)CHCHCHCH])(EtCp)* + H*, in the dose and purge of Ni(EtCp)2. Its barrier on the bare face is 0.81 eV. Made ten times faster both ways, it raises the growth a few cycles later from 0.00052 to 0.0055, the most of 7 tried that pile up no residue. Over the last 20 of 200 more cycles the mean growth is 0.015 with that haste, and 0.00059 without."}}, "rev-vdW-DF2, if every adsorbate crowds every other": {"50 to 250 °C": "no growth of NiSi", "275 °C": "no growth of NiSi, with solid C favoured", "300 to 650 °C": "no growth of NiSi"}, "rev-vdW-DF2, if a metal atom can join or leave the film with one halogen, as at a kink": {"50 to 175 °C": "no growth of NiSi", "200 °C": "no growth of NiSi, with solid C favoured", "225 to 250 °C": "no growth of NiSi", "275 to 300 °C": "no growth of NiSi, with solid C favoured", "325 to 550 °C": "unlimited growth, off the film's composition, with solid C favoured", "575 to 650 °C": "unlimited growth, off the film's composition, with solid C favoured; the precursor by itself deposits more if its residues can form Ni3C (which is unstable to its elements at 300 °C, and so stands for an impure film)"}}, "one_simulated_cycle": {"about": "Cycle 100 of rev-vdW-DF2's simulation at 325 °C, on each nm². Only the largest amounts are given.", "doses": [{"dose": "Ni(EtCp)2", "gases_given_off_less_taken_up": {"cyclo[C(CHCH3)CHCHCHCH](g)": 0.42, "H2(g)": 0.21, "Ni(EtCp)2(g)": -0.21}, "left_after_its_purge": {"Ni*": 7.8, "NiCl*": 4.7, "Ni(cyclo[C(CHCH3)CHCHCHCH])*": 2.4}, "change_in_solids": {"Ni(s)": 0.21}}, {"dose": "Si2Cl6", "gases_given_off_less_taken_up": {}, "left_after_its_purge": {"Ni*": 7.8, "NiCl*": 4.7, "Ni(cyclo[C(CHCH3)CHCHCHCH])*": 2.4}, "change_in_solids": {}}, {"dose": "H2", "gases_given_off_less_taken_up": {}, "left_after_its_purge": {"Ni*": 7.8, "NiCl*": 4.7, "Ni(cyclo[C(CHCH3)CHCHCHCH])*": 2.4}, "change_in_solids": {}}]}, "simulated_window_up_to_400_°C": {"rev-vdW-DF2": "none", "r²SCAN+rVV10": "none", "optB88-vdW": "none", "RPBE": "none", "agreement": "No functional has one.", "rev-vdW-DF2, if every adsorbate crowds every other": "none", "rev-vdW-DF2, if a metal atom can join or leave the film with one halogen, as at a kink": "none"}}